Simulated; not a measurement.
{"formula": "MgPa4O10", "space_group": "I4/m", "property": "orbital make-up of the electronic states", "method": {"name": "r²SCAN, with Löwdin's projections of the states", "program": "our DFT code", "known_error": "In our tests on 61 crystals, our DFT code and VASP agreed within 0.05 eV on a centre and 1 point on a share nine times in ten, but another choice of orbitals often changes a share by 10 to 60% of itself, and typically moves a centre by 0.1 eV, or by 0.3 for an early metal's d and 0.7 for a metal's p."}, "notes": ["Our DFT code projects the states on free atoms' orbitals, made orthogonal by Löwdin's method, and our own script averages over energy, so counts and shares are approximate.", "A shell's centre is the mean energy of the middle 80% of its filled states, over all its element's atoms, and its marks are the means around their 10% and 90% points. Its count includes its share of the bonds, so a formally empty shell has one too.", "What a shell has below the lowest energy that is counted, as in the 2s bands of N, O and F, is left out, so its count can be short.", "Energies are from the Fermi level, and states are counted down to −12 eV. A shell may have gaps between its marks, so its centre is a mean and needn't be a level. Weight in a distant band can pull a mark far out, and the centre too.", "In reality the 5f states of Pa are much changed by spin–orbit coupling and by correlation, which are left out, so their figures are only a rough guide.", "Densities of states are of both spins, and are converged to about 5%, except beside narrow peaks and in dips. Those at the Fermi level are averaged over about 0.1 eV, so beside a steep edge they take in its tail.", "The rest of the states lies in shells that aren't named, such as most elements' outer s, or in no orbital, as between the atoms. Most metals' empty p shells aren't projected on, so their neighbours' counts and shares take in part of that weight.", "The d shell of Pa is wide enough to take in part of the neighbours' states, so its weight in the filled states and at the Fermi level can be too high.", "The remaining notes are on the crystal's structure and ground state.", "Few compounds of Pa have been made, so a missing competing phase is likelier than usual.", "A partly filled 5f shell has several states in r²SCAN, and a calculation can end in one that is up to 0.1 eV per atom above the lowest, with another gap and another ranking of the magnetic orders.", "r²SCAN can give a metal moments that are too large, or that the real one lacks, and can choose the wrong order."], "caution": "The crystal's structure or ground state is in some doubt; see the notes after the results.", "values": {"filled_shells": {"Pa 6d": {"electrons_per_atom": 1.5, "centre_eV": -6.86, "lower_mark_eV": -8.0, "upper_mark_eV": -5.1}, "Pa 5f": {"electrons_per_atom": 1.6, "centre_eV": -4.01, "lower_mark_eV": -6.7, "upper_mark_eV": -0.1}, "O 2p": {"electrons_per_atom": 4.7, "centre_eV": -5.75, "lower_mark_eV": -7.6, "upper_mark_eV": -4.3}}, "states_at_the_fermi_level_per_eV_per_atom": 0.4, "mean_states_per_eV_per_atom_in_ranges_from_the_fermi_level": {"−1.5 to 0 eV": 0.089, "−0.3 to 0 eV": 0.41, "0 to 0.3 eV": 0.72, "0 to 1.5 eV": 1.87}, "shares_at_the_fermi_level_percent": {"Pa 5f": 91, "Pa 6d": 5, "O 2p": 3, "the rest": 1}, "states_at_the_fermi_level_per_eV_per_atom_of_its_element": {"Pa 6d": 0.073, "Pa 5f": 1.37, "O 2p": 0.02}}, "structure": {"cell": {"a": 8.488, "c": 5.362}, "sites": [["Mg", "2a", 0, 0, 0], ["Pa", "8h", 0.2046, 0.3982, 0], ["O", "4d", 0, 0.5, 0.25], ["O", "16i", 0.1002, 0.2019, 0.2517]], "relaxed_in": "r²SCAN", "starting_structure": "a calculated one from the Alexandria database"}, "ground_state": {"method": "r²SCAN", "program": "our DFT code", "energy_above_hull_meV_per_atom": 0, "magnetic_order": "ferromagnetic"}, "notes_on_the_results": {"notes": ["Within 1.5 eV of the Fermi level the density of states, per eV and atom and averaged over about 0.1 eV, is highest (2.87) at +1.00 eV. Unaveraged, it is under 0.002, as in a gap or a very light band, from about −3.78 to −0.38 eV.", "The remaining notes are on the crystal's structure and ground state.", "The ground state's moments on protactinium are the spins alone, without the orbital moments that spin–orbit coupling brings. The real moments on protactinium, and their order, may be quite different, or they may vanish.", "The ground state's Fermi level lies about 0.4 eV above a gap of about 3.4 eV, with 2 electrons between them for every 15 atoms. r²SCAN puts the filled 5f levels of protactinium too high and the empty ones too low, which can close a gap, and then makes its magnetic order unreliable. Such salts are usually insulators, so the real crystal may well have a gap.", "Spin–orbit coupling takes the ground state's density of states at the Fermi level from 0.40 to 0.61 per eV per atom. So large a change may come from a sharp peak, and is then unreliable.", "Spin–orbit coupling takes the ground state's largest spin moment from 0.38 to 0.24 μB."]}, "run_times": {"this_property": ["Our DFT code, r²SCAN single point with density of states (15 atoms, 8×8×8 k-mesh, 15×15×15 k-mesh for the density of states, spin-polarised): 54 s on 16 vCPUs (AMD EPYC)."]}}